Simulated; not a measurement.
{"formula": "VCr6Mn2", "space_group": "C2/m", "property": "magnetic ground state among collinear orders", "method": {"name": "r²SCAN", "program": "dft", "known_error": "On metals of V to Ni other than oxides and halides in our tests, it told rightly whether a magnet has a net moment or is an antiferromagnet in 82 of 96, made strong magnets' net moments 14% too large on average, and gave moments to 13 of 22 that have no magnetic order. Its competing phases and elements may have used any of our builds. Put on one zero, their energies agreed within 0.13 meV per atom in nine of ten, but about one magnetic run in fifty ended in another state."}, "notes": ["The moments are spins alone, and a site's is that within a sphere whose radius is about 0.4 of its atom's shortest bond.", "A label such as Cr1 counts that element's sites, in the structure's order.", "r²SCAN puts the magnetic metals Cr, Fe and Co too low in energy beside many of their compounds, so one that has been made can seem unstable, most of all where that element is among its competing phases.", "Plain r²SCAN's moments in the antiferromagnetic metals that we tested were about right where the measured ones are large, but 1 to 2 μB too high where those are about 2 μB or less. Plain r²SCAN also gives moments, small or large, to many metals that have no magnetic order.", "r²SCAN's large moments on Cr made several metals' volumes over 5% too large in our tests."], "caution": "Some of these results are doubtful; see the notes after them.", "structure": {"cell": {"a": 9.403, "b": 2.958, "c": 9.23, "beta": 112.69}, "sites": [["V", "2a", 0, 0, 0], ["Cr", "4i", 0.0027, 0, 0.6788], ["Cr", "4i", 0.3357, 0, 0.4574], ["Cr", "4i", 0.3352, 0, 0.1024], ["Mn", "4i", 0.3326, 0, 0.7699]], "relaxed_in": "r²SCAN", "starting_structure": "a calculated one from the Alexandria database"}, "values": {"magnetic_order": "antiferromagnetic", "kind_of_order_is_decided_in_this_method": true, "net_moment_μB_per_formula_unit": 0.0, "site_moments_μB": {"Cr1": [2.53, -2.53], "Cr2": [2.57, -2.57], "Cr3": [2.18, -2.18], "Mn": [3.05, -3.05]}, "list_of_orders": [{"order": "the ground state's order (spins opposed in all of the Cr3–Cr3 pairs at 2.45 Å, all of the Cr1–Cr3 pairs at 2.49 Å, all of the Cr1–Cr2 pairs at 2.52 Å and all of the Cr1–Mn pairs at 2.55 Å)", "energy_meV_per_magnetic_atom": -167}, {"order": "spins opposed in all of the Cr3–Cr3 pairs at 2.45 Å, all of the Cr1–Cr3 pairs at 2.49 Å, none of the Cr1–Cr2 pairs at 2.52 Å and none of the Cr1–Mn pairs at 2.55 Å", "energy_meV_per_magnetic_atom": -24}, {"order": "spins opposed in none of the Cr3–Cr3 pairs at 2.45 Å, all of the Cr1–Cr3 pairs at 2.49 Å, all of the Cr1–Cr2 pairs at 2.52 Å and none of the Cr1–Mn pairs at 2.55 Å (1.1 μB on V and 1.1 to 2.4 μB on Cr)", "energy_meV_per_magnetic_atom": -23}, {"order": "spins opposed in none of the Cr3–Cr3 pairs at 2.45 Å, all of the Cr1–Cr3 pairs at 2.49 Å, all of the Cr1–Cr2 pairs at 2.52 Å and all of the Cr1–Mn pairs at 2.55 Å (1.6 μB on V and 1.2 to 2.2 μB on Cr)", "energy_meV_per_magnetic_atom": 0}]}, "ground_state": {"method": "r²SCAN", "program": "dft", "energy_above_hull_meV_per_atom": 273}, "notes_on_the_results": {"notes": ["By their coarse meshes of k-points, the list's energies can be several meV off.", "Spins are opposed in all of the Cr3–Cr3 pairs at 2.45 Å and in all of the Cr1–Cr3 pairs at 2.49 Å.", "This is the lowest state found from 36 collinear starts. The list's distances and energies, per Cr or Mn atom, are from rougher runs with fewer k-points, on one structure close to the final one. With the two compared states relaxed and with the full k-points, this state lies 10.1 meV per Cr or Mn atom below the state without moments."]}}